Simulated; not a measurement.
{"formula": "K2LiSnCl5", "space_group": "Cmc2_1", "property": "electric field gradients and quadrupole couplings", "method": {"name": "r²SCAN+rVV10", "program": "dft", "known_error": "In our tests on 74 crystals, 83 quadrupole couplings of various elements lay typically 10% from the measured ones, and within 25% four times in five, though small ones can be far off."}, "notes": ["The gradients are for atoms at rest. Vzz is the tensor's principal value of largest size. A coupling is the size of eQVzz/h, for the isotope's tabulated quadrupole moment Q (Stone, IAEA, INDC(NDS)-0833, 2021). A site's number counts its element's sites in the structure's order.", "Spin–orbit coupling is left out, which can move the gradients at and beside Sn. In our tests it moved some heavy elements' by next to nothing, and Bi's in Bi₂Se₃ by over half.", "The remaining notes are on the crystal's structure and ground state.", "The gap of a halide in r²SCAN+rVV10 is typically 25 to 35% too narrow, by our tests."], "caution": "Some of these results are doubtful; see the notes after them.", "structure": {"cell": {"a": 4.227, "b": 18.195, "c": 12.779}, "sites": [["K", "4a", 0, 0.1021, 0], ["K", "4a", 0, 0.1519, 0.3627], ["Li", "4a", 0, 0.2376, 0.6053], ["Sn", "4a", 0, 0.4567, 0.2204], ["Cl", "4a", 0, 0.1005, 0.6141], ["Cl", "4a", 0, 0.2685, 0.01], ["Cl", "4a", 0, 0.3379, 0.3196], ["Cl", "4a", 0, 0.3557, 0.6779], ["Cl", "4a", 0, 0.4837, 0.9176]], "relaxed_in": "r²SCAN+rVV10", "starting_structure": "a calculated one from the Alexandria database"}, "values": {"sites": {"K1": {"Vzz_1e21_V_per_m2": -1.28, "asymmetry": 0.85, "isotope": "39K", "quadrupole_coupling_size_MHz": 1.87, "highest_NQR_line_MHz": 1.04}, "K2": {"Vzz_1e21_V_per_m2": 1.04, "asymmetry": 0.31, "isotope": "39K", "quadrupole_coupling_size_MHz": 1.52, "highest_NQR_line_MHz": 0.772}, "Li": {"Vzz_1e21_V_per_m2": 0.145, "asymmetry": 0.07, "isotope": "7Li", "quadrupole_coupling_size_MHz": 0.141, "highest_NQR_line_MHz": 0.07}, "Sn": {"Vzz_1e21_V_per_m2": -14.9, "asymmetry": 0.49}, "Cl1": {"Vzz_1e21_V_per_m2": -7.32, "asymmetry": 0.12, "Vzz_axis": "at 46° to its shortest bond (to Li)", "isotope": "35Cl", "quadrupole_coupling_size_MHz": 14.5, "highest_NQR_line_MHz": 7.25}, "Cl2": {"Vzz_1e21_V_per_m2": 3.92, "asymmetry": 0.88, "Vzz_axis": "along a", "isotope": "35Cl", "quadrupole_coupling_size_MHz": 7.74, "highest_NQR_line_MHz": 4.34}, "Cl3": {"Vzz_1e21_V_per_m2": 11.9, "asymmetry": 0.04, "Vzz_axis": "towards a neighbouring Sn", "isotope": "35Cl", "quadrupole_coupling_size_MHz": 23.6, "highest_NQR_line_MHz": 11.8}, "Cl4": {"Vzz_1e21_V_per_m2": 1.6, "asymmetry": 0.48, "Vzz_axis": "along b", "isotope": "35Cl", "quadrupole_coupling_size_MHz": 3.16, "highest_NQR_line_MHz": 1.64}, "Cl5": {"Vzz_1e21_V_per_m2": 4.64, "asymmetry": 0.65, "Vzz_axis": "towards a neighbouring Sn", "isotope": "35Cl", "quadrupole_coupling_size_MHz": 9.16, "highest_NQR_line_MHz": 4.9}}}, "ground_state": {"method": "r²SCAN+rVV10", "program": "dft", "energy_above_hull_meV_per_atom": 77, "magnetic_order": "none"}, "notes_on_the_results": {"notes": ["By Löwdin's projections, Cl1's p orbital along the axis of Vzz holds 1.93 electrons, and the two across it 1.76 each on average; Cl3's p orbital along the axis of Vzz holds 1.67 electrons, and the two across it 1.93 each on average; Cl5's p orbital along the axis of Vzz holds 1.78 electrons, and the two across it 1.92 each on average. These counts move charge from anions to cations, so they compare only between sites with like neighbours, and to about 0.03 electron. In our tests such counts followed large changes of a gradient, but not always those of about 10%.", "Where the asymmetry is near 1, Vzz's sign and axis say little."]}, "run_times": {"this_property": ["r²SCAN+rVV10 single point with electric field gradients (18 atoms, 80 k-points): 20 s on 16 vCPUs (Intel Xeon).", "r²SCAN+rVV10 single point (18 atoms, 80 k-points): 17 s on 16 vCPUs (Intel Xeon).", "Together these used 9.9 vCPU-minutes."]}}